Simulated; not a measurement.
{"formula": "K2CuVS4", "space_group": "Fddd", "property": "lattice thermal conductivity", "of": {"temperature_K": 300}, "method": {"name": "the phonons' Boltzmann equation with three-phonon, four-phonon and isotope scattering, and wave-like tunnelling between branches, on forces from r²SCAN+rVV10", "program": "The DFT code, phono3py 4.13 and FourPhonon 1.3, with our own scripts for the force constants", "known_error": "In our test of r²SCAN near 300 K on 44 crystals that are bonded in three dimensions, it lay typically 13% above single crystals' measured values and 50% above polycrystals', and one in ten was off by a factor of 2."}, "notes": ["The crystal is taken as perfectly ordered, and any mixing of its elements on one kind of site, as in a solid solution, would usually lower the conductivity, and greatly if their masses differ widely.", "The conductivity is a mean over directions, for the perfect lattice as it is at 0 K, whether or not that survives to this temperature.", "The force constants were fitted to the forces in 86 randomly displaced supercells, with Born charges found by perturbation theory with r²SCAN.", "The strongest bonds set the cubic forces' share, which says little of a loosely held atom.", "The carriers' medians are weighted by the heat that each mode carries, and that of the free path needn't be the product of the other two. These medians follow whichever modes still carry the heat, so more scattering can raise them.", "The carriers' speed along a direction is only its part that way, and the figures that name no direction are of the mean.", "Branches are counted from the lowest at each wavevector.", "The phonons' mesh has 540 wavevectors, and a listed mode's share of the heat is that of all its equivalent wavevectors together. The modes nearest Γ also stand for the longer waves that the mesh misses, so their shares, and those of the lowest frequencies, depend on the mesh. The four-phonon rates are sampled at random, so the lifetime and share of a mode that is scattered mostly that way can be far off.", "Tunnelling between branches is in the conductivity, and is left out of the shares of the heat and of the medians.", "Wavevectors q are in the reciprocal axes of the conventional cell.", "The remaining notes are on the crystal's structure and ground state.", "r²SCAN+rVV10 puts Cu's and Ag's filled d levels too high, so such a compound's gap is typically 0.6 to 1.1 eV too narrow, and can close."], "values": {"conductivity_W_per_m_K": 1.2, "conductivity_by_axis_W_per_m_K": {"a": 2.1, "b": 0.85, "c": 0.65}, "isotopically_pure_conductivity_W_per_m_K": 1.2, "conductivity_in_100_nm_grains_W_per_m_K": 1.0, "conductivity_by_axis_within_one_100_nm_grain_W_per_m_K": {"a": 1.9, "b": 0.66, "c": 0.51}, "frequency_below_which_heat_is_carried_in_100_nm_grains_cm-1": {"50%": 52, "90%": 156}, "percent_of_heat_by_the_lowest_three_branches_in_100_nm_grains": 43, "lattice_thermal_diffusivity_mm2_per_s": 0.78, "isochoric_heat_capacity_MJ_per_m3_K": 1.56, "heat_carriers": {"median_free_path_nm": 8.6, "median_speed_km_per_s": 2.1, "median_lifetime_ps": 4.4, "percent_of_heat_capacity_that_carries_half_the_heat": 1.6}, "heat_carriers_along_the_best_direction": {"median_speed_km_per_s": 2.1, "median_lifetime_ps": 2.5, "percent_of_heat_capacity_that_carries_half_the_heat": 2.1}, "heat_carriers_along_the_worst_direction": {"median_speed_km_per_s": 1.4, "median_lifetime_ps": 9.8, "percent_of_heat_capacity_that_carries_half_the_heat": 0.15}, "frequency_below_which_heat_is_carried_cm-1": {"50%": 47, "90%": 155}, "percent_of_heat_by_frequency_cm-1": {"0 to 20": 14, "20 to 40": 25, "40 to 60": 24, "60 to 80": 9, "80 to 100": 9, "100 to 120": 3, "120 to 140": 3, "140 to 160": 6, "160 to 180": 2, "180 to 200": 2, "over 200": 3}, "percent_of_heat_by_branch": {"1": 18, "2": 15, "3": 17, "4": 8, "5": 7, "6": 3, "7 to 48": 33}, "modes_that_carry_the_most_heat": [{"branch": 3, "at": "q = (0, 1/5, 0)", "equivalent_wavevectors": 2, "frequency_cm-1": 19, "speed_km_per_s": 3.5, "lifetime_ps": 44, "percent_of_heat": 3.3}, {"branch": 3, "at": "q = (1/9, 0, 0)", "equivalent_wavevectors": 2, "frequency_cm-1": 40, "speed_km_per_s": 5.5, "lifetime_ps": 9.9, "percent_of_heat": 2.7}, {"branch": 3, "at": "q = (1/9, 1/5, 0)", "equivalent_wavevectors": 4, "frequency_cm-1": 43, "speed_km_per_s": 5.2, "lifetime_ps": 6.2, "percent_of_heat": 2.1}, {"branch": 4, "at": "q = (1/9, 1/5, 1/3)", "equivalent_wavevectors": 8, "frequency_cm-1": 46, "speed_km_per_s": 4.1, "lifetime_ps": 5.5, "percent_of_heat": 2.0}, {"branch": 3, "at": "q = (0, 1/5, 1/3)", "equivalent_wavevectors": 4, "frequency_cm-1": 24, "speed_km_per_s": 3.1, "lifetime_ps": 18, "percent_of_heat": 1.9}, {"branch": 3, "at": "q = (0, 0, 1/3)", "equivalent_wavevectors": 2, "frequency_cm-1": 19, "speed_km_per_s": 3.7, "lifetime_ps": 22, "percent_of_heat": 1.7}, {"branch": 1, "at": "q = (0, 1/5, 1/3)", "equivalent_wavevectors": 4, "frequency_cm-1": 15, "speed_km_per_s": 2.1, "lifetime_ps": 36, "percent_of_heat": 1.7}, {"branch": 2, "at": "q = (1/9, 0, 1/3)", "equivalent_wavevectors": 4, "frequency_cm-1": 21, "speed_km_per_s": 2.7, "lifetime_ps": 15, "percent_of_heat": 1.4}], "heat_capacity_weighted_anharmonic_linewidth_percent_of_frequency": 3.4, "cubic_forces_at_classical_thermal_displacements_percent_of_harmonic": 20, "four_phonon_percent_of_heat_carrying_phonons_scattering": 18, "tunnelling_percent_of_conductivity": 14}, "structure": {"origin_choice": 2, "cell": {"a": 5.378, "b": 12.738, "c": 22.366}, "sites": [["K", "16g", 0.125, 0.125, 0.4454], ["Cu", "8a", 0.125, 0.125, 0.125], ["V", "8b", 0.125, 0.125, 0.625], ["S", "32h", 0.1068, 0.2762, 0.9306]], "relaxed_in": "r²SCAN+rVV10", "starting_structure": "a calculated one from the Materials Project"}, "ground_state": {"method": "r²SCAN+rVV10", "program": "dft", "energy_above_hull_meV_per_atom": 0, "magnetic_order": "none"}, "notes_on_the_results": {"notes": ["The conductivity would be 24% higher without four-phonon scattering, and 1% higher in the relaxation-time approximation.", "Our own correction for the longest sound waves, which phono3py's mesh samples poorly, gives 9% of the conductivity.", "The grains' walls are taken to scatter every phonon. The conductivity in grains includes 0.17 W/(m K) of tunnelling, which was calculated again with the walls' scattering added to the modes' widths. The values by axis within one grain include tunnelling.", "Tunnelling isn't calculated again for the mean values without four-phonon scattering and with one isotope of each element, but is held at 0.17 W/(m K).", "By the fitted force constants, the lowest optical mode at Γ is 37 cm⁻¹, moving the atoms mostly along a, with 39% of its kinetic energy on S, 29% on K, 19% on Cu and 14% on V; and the lowest mode of the waves that double the cell, at the zone-boundary point q = (0, 0, 1), is 20 cm⁻¹, with 41% of its kinetic energy on S, 22% on K, 21% on Cu and 16% on V. Under 40 cm⁻¹ the fit can be off by tens of cm⁻¹, and can hide a weak instability. A mode can be low because its atoms are heavy, so these shares needn't show which atom is held most loosely.", "A separate calculation of its harmonic spectrum, by frozen waves, found no imaginary mode at its own wavevectors."]}, "run_times": {"this_property": ["Drawing of randomly displaced supercells: 2 s on 4 vCPUs (AMD EPYC).", "r²SCAN+rVV10 single point, 90 runs: from 11 s (48 atoms, 6 k-points) to 64 s (80 atoms, 2×2×2 k-mesh) on 16 vCPUs, summing to 34 min.", "r²SCAN DFPT permittivity and Born charges with their ground state (16 atoms, 48 k-points, further k-points of its own for the field's response): 14 s on 16 vCPUs (AMD EPYC).", "phono3py and FourPhonon, phonon Boltzmann transport with three-phonon scattering and randomly sampled four-phonon processes, after a fit of force constants to given forces (16 atoms, 540 three-phonon q-points): 5.2 min on 16 vCPUs (AMD EPYC).", "Together these used 11 vCPU-hours."]}}